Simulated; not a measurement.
{"material": "amorphous SiO₂/largely crystalline HfO₂ with an oxide layer of 50% Gd and 50% Ho", "family": "dipole layers between amorphous silica and largely crystalline hafnia", "design": {"dopant": "Ho", "codopant": "Gd", "share": 50}, "added_cations_1e14_per_cm2": {"Gd": 3.63, "Ho": 3.63}, "method": "Learned potentials made this structure. NEP89 quenched the two films, and PET-MAD relaxed them, and then, with every mass set to 25 u, melted the middle of the stack at 5000 K, held it at 3200 K for 4.5 ps, cooled it to 1400 K in 9 ps and then to 100 K, and relaxed it. r²SCAN in VASP at 420 eV (PAW, Γ point, dipole correction) then relaxed it for up to 12 steps, towards 0.12 eV/Å. Atoms tagged 0 stayed where the potentials put them, and those tagged 2 moved as one body. A threshold shift is the vacuum step of a blank, which is the same stack with a layer of HfO₂, less this stack's. The learned potential is poor for open 4f shells, so it melted Y in place of Gd, and only the DFT relaxation tells the two apart. There Gd is trivalent, with its 4f electrons held in the core, so their levels are left out of the gap. The learned potential is poor for open 4f shells, so it melted Y in place of Ho, and only the DFT relaxation tells the two apart. There Ho is trivalent, with its 4f electrons held in the core, so their levels are left out of the gap. Our DFT code has no PAW file of Eu, Gd or Yb with 4f in the core, so VASP calculated these cells. The undoped ones are our DFT code's.", "check_against_measurements": "This method missed its check: for six elements, differences between mean shifts were 0.32 V off, where 0.25 was allowed and predicting no change gives 0.44. That supports a large change's direction, and not its size. The other quantities are unchecked. Measured with Gd alone, in other stacks: about −0.35 V from a cap of unknown dose, though +0.11 V without the gate's silicon overlayer (Caraveo-Frescas et al., Applied Physics Letters, 2012). No measured shift was compared for Ho.", "limits": "There is no silicon channel, gate metal or fixed charge, and the layer was put at the interface by hand. The potentials have no explicit long-range electrostatics. PET-MAD's energies favour large dipoles more than r²SCAN's do, so it probably exaggerates differences between layers. The slab's free faces can set its gap. The melt's height is fixed by an assumed volume for each oxide, which the added thickness mostly repeats.", "note": "This is one small glass. Its step scatters from glass to glass by 0.6 to 1.2 V, depending on the layer, so only the mean of many is a prediction. A state's shares are of its weight inside VASP's PAW spheres, and another division would give other shares.", "caution": "Some of these results are doubtful; see the notes after them.", "zero_of_the_shifts": "The blank only adds HfO₂ to HfO₂, which should shift nothing, yet its vacuum step lies 0.26 ± 0.05 V from that of the stack with no layer, for an unknown cause. So the zero of these shifts is unsure by about that much, and those from the blank were mostly more negative than the measured ones.", "threshold_shift_of_all_cells_V": {"mean": -0.358, "standard_error": 0.07, "cells": 127, "mean_from_the_stack_with_no_layer": -0.099}, "r2SCAN": {"vacuum_step_hafnia_less_silica_eV": -1.917, "slab_gap_eV": 3.502, "highest_filled_state_shares": {"O": 0.9, "Si": 0.0, "Hf": 0.0, "Gd": 0.0, "Ho": 0.09}, "lowest_empty_state_shares": {"O": 0.15, "Si": 0.0, "Hf": 0.84, "Gd": 0.01, "Ho": 0.0}, "threshold_shift_V": 0.309, "largest_force_left_eV_per_angstrom": 0.125, "dopants": {"Gd": {"effective_coordination_number": 5.5, "oxygen_bond_angstrom": 2.28, "share_of_its_oxygens_on_Si": 0.38, "share_of_its_oxygens_on_Hf": 0.62}, "Ho": {"effective_coordination_number": 5.08, "oxygen_bond_angstrom": 2.233, "share_of_its_oxygens_on_Si": 0.55, "share_of_its_oxygens_on_Hf": 0.45}}, "Si_O_Si_bridges": 39, "oxygens_on_one_Si": 18, "O_O_bonds": 0}, "structure_from_the_learned_potentials": {"cell_angstrom": [10.5, 10.5, 29.0], "elements": "O O O Si O Si O Si O O O Si Si O Si O Si O O Si O O O Si Si O O O Si Si O Si O Si O Si O Si O Si O O Si O Si O O O O Si O O O O O O O O O O Si O Si O Si O O O O O Si O Hf Hf O Hf O O O O O O Hf O Hf Hf O Hf O Hf O O O O O Hf Hf Hf O O Hf O Hf O O O O Hf Hf O O O Hf O O O Hf O O Hf O O O Hf O O O O O O Hf O Hf O O O Hf O O Hf O O Hf O O O Gd Ho O O O O Gd Ho O Gd O O Ho O Ho O Gd O", "tags": "11101001101000111110100100000011100101010110010010110101001111001000111022211212212212111122111211121212112121212212112221222121211121221212122111111111111111111111", "positions_angstrom": [[2.648, 5.67, 9.94], [10.241, 3.07, 14.012], [4.352, 0.45, 9.788], [3.048, 6.274, 8.478], [5.907, 5.956, 9.983], [3.704, 4.766, 6.012], [3.866, 1.414, 7.523], [3.125, 2.617, 16.681], [0.445, 5.876, 11.66], [5.513, 8.206, 5.398], [7.258, 5.168, 12.269], [8.765, 9.824, 6.33], [5.03, 0.634, 8.339], [2.208, 0.648, 5.574], [2.106, 8.826, 11.549], [3.222, 9.863, 12.055], [5.669, 7.302, 9.065], [8.001, 9.661, 11.377], [8.486, 1.428, 9.877], [8.962, 6.721, 6.521], [8.888, 5.77, 14.37], [8.94, 5.704, 7.801], [10.147, 10.12, 5.486], [2.022, 5.892, 11.507], [7.987, 1.631, 8.317], [7.657, 6.452, 5.551], [0.04, 3.918, 8.958], [5.44, 9.821, 7.448], [5.764, 9.775, 5.841], [8.961, 4.293, 8.598], [1.86, 9.248, 10.0], [6.498, 9.124, 11.492], [0.725, 1.229, 9.359], [3.611, 1.467, 5.922], [2.461, 5.691, 5.409], [10.083, 5.888, 15.471], [8.666, 0.412, 7.52], [9.067, 0.137, 10.709], [1.766, 6.825, 7.656], [0.806, 10.135, 9.138], [6.324, 6.992, 7.595], [8.282, 4.568, 10.048], [4.219, 0.476, 11.426], [6.371, 1.542, 8.39], [6.106, 6.777, 5.989], [9.967, 0.629, 11.992], [8.414, 3.063, 7.668], [5.112, 5.533, 5.586], [9.862, 9.656, 9.687], [1.471, 6.856, 6.047], [6.135, 8.555, 9.968], [0.758, 8.916, 12.433], [4.819, 0.511, 5.246], [5.988, 3.456, 10.643], [8.879, 8.308, 6.926], [3.644, 1.896, 11.96], [3.632, 4.993, 7.633], [3.628, 3.132, 5.6], [2.757, 4.655, 12.29], [0.638, 3.041, 11.345], [0.044, 10.163, 13.183], [2.014, 2.545, 17.93], [1.202, 9.896, 5.992], [1.726, 8.403, 5.513], [6.807, 4.798, 10.757], [1.096, 9.805, 7.597], [4.09, 7.516, 8.676], [7.354, 10.024, 5.514], [5.681, 10.484, 11.89], [2.471, 3.014, 9.327], [0.964, 2.806, 9.749], [10.402, 6.494, 5.78], [4.2, 9.518, 23.32], [9.456, 9.513, 23.332], [5.346, 0.765, 23.754], [3.416, 9.465, 19.425], [4.306, 4.29, 19.744], [0.42, 2.513, 21.936], [3.232, 1.151, 15.975], [5.672, 6.017, 21.935], [5.342, 4.268, 23.75], [1.873, 5.895, 17.832], [4.196, 6.015, 23.32], [8.202, 2.514, 21.749], [2.886, 5.979, 15.779], [1.537, 0.765, 22.218], [6.931, 4.36, 20.088], [0.796, 7.797, 17.882], [1.33, 0.422, 13.96], [8.29, 5.969, 19.675], [0.423, 9.515, 21.937], [8.197, 6.017, 21.749], [1.804, 0.907, 20.075], [1.783, 4.285, 20.013], [9.967, 7.326, 16.304], [1.532, 7.764, 22.214], [5.794, 4.383, 18.353], [3.224, 2.495, 19.661], [4.464, 7.679, 19.563], [2.906, 0.77, 23.693], [1.953, 10.13, 15.789], [0.099, 7.76, 23.748], [3.193, 6.062, 19.5], [5.342, 7.766, 23.751], [4.465, 6.197, 14.737], [6.994, 2.882, 17.866], [8.16, 0.766, 23.711], [5.748, 7.738, 17.607], [4.197, 2.515, 23.322], [6.98, 0.652, 19.914], [2.945, 6.012, 21.731], [7.457, 7.767, 20.171], [1.533, 4.263, 22.215], [2.951, 9.526, 21.733], [2.132, 8.08, 16.128], [5.677, 9.518, 21.941], [0.46, 0.694, 18.549], [4.554, 9.396, 17.655], [2.902, 4.266, 23.689], [9.454, 2.511, 23.332], [0.417, 6.012, 21.932], [10.051, 6.447, 18.818], [8.157, 7.766, 23.706], [6.788, 4.266, 22.231], [0.099, 4.262, 23.75], [4.47, 2.791, 17.598], [2.95, 2.513, 21.732], [6.688, 7.835, 15.852], [2.903, 7.767, 23.683], [9.848, 9.265, 18.266], [8.267, 9.59, 19.662], [9.574, 0.648, 19.936], [9.451, 6.011, 23.331], [1.875, 7.775, 19.815], [8.156, 4.264, 23.705], [8.206, 9.523, 21.75], [0.368, 4.428, 18.454], [0.103, 0.762, 23.753], [9.965, 4.624, 16.566], [6.792, 0.766, 22.235], [1.916, 9.74, 18.015], [5.676, 2.516, 21.942], [6.787, 7.766, 22.232], [7.132, 9.237, 18.019], [0.331, 0.541, 16.438], [7.808, 0.787, 16.325], [8.34, 2.497, 19.578], [1.75, 2.702, 13.184], [6.995, 6.037, 18.098], [2.816, 3.811, 15.667], [6.347, 8.01, 12.605], [10.014, 2.486, 18.067], [9.382, 2.296, 15.907], [3.901, 3.697, 10.612], [9.509, 4.307, 19.863], [9.503, 4.555, 12.454], [9.485, 9.723, 14.276], [4.308, 0.82, 19.486], [5.997, 0.779, 17.763], [1.095, 5.81, 14.858], [6.523, 6.526, 14.013], [2.684, 7.345, 11.804], [8.508, 9.192, 16.107], [4.416, 5.94, 17.588]]}, "structure_after_r2SCAN": {"cell_angstrom": [10.5, 10.5, 29.0], "elements": "O O O Si O Si O Si O O O Si Si O Si O Si O O Si O O O Si Si O O O Si Si O Si O Si O Si O Si O Si O O Si O Si O O O O Si O O O O O O O O O O Si O Si O Si O O O O O Si O Hf Hf O Hf O O O O O O Hf O Hf Hf O Hf O Hf O O O O O Hf Hf Hf O O Hf O Hf O O O O Hf Hf O O O Hf O O O Hf O O Hf O O O Hf O O O O O O Hf O Hf O O O Hf O O Hf O O Hf O O O Gd Ho O O O O Gd Ho O Gd O O Ho O Ho O Gd O", "tags": "11101001101000111110100100000011100101010110010010110101001111001000111022211212212212111122111211121212112121212212112221222121211121221212122111111111111111111111", "positions_angstrom": [[2.677, 5.671, 9.935], [10.327, 3.279, 13.878], [4.342, 0.485, 9.786], [3.048, 6.274, 8.478], [5.955, 6.063, 9.996], [3.704, 4.766, 6.012], [3.866, 1.414, 7.523], [3.255, 2.934, 16.396], [0.496, 5.982, 11.558], [5.513, 8.206, 5.398], [7.207, 5.161, 12.241], [8.765, 9.824, 6.33], [5.03, 0.634, 8.339], [2.208, 0.648, 5.574], [2.186, 8.896, 11.539], [3.326, 9.901, 12.062], [5.678, 7.365, 9.043], [8.055, 9.717, 11.356], [8.496, 1.466, 9.864], [8.962, 6.721, 6.521], [8.935, 6.0, 14.173], [8.94, 5.704, 7.801], [10.147, 10.12, 5.486], [2.074, 5.965, 11.478], [7.987, 1.631, 8.317], [7.657, 6.452, 5.551], [0.04, 3.918, 8.958], [5.44, 9.821, 7.448], [5.764, 9.775, 5.841], [8.961, 4.293, 8.598], [1.918, 9.328, 10.001], [6.535, 9.227, 11.394], [0.733, 1.263, 9.32], [3.611, 1.467, 5.922], [2.461, 5.691, 5.409], [10.164, 6.173, 15.22], [8.666, 0.412, 7.52], [9.112, 0.176, 10.651], [1.766, 6.825, 7.656], [0.84, 10.166, 9.124], [6.324, 6.992, 7.595], [8.276, 4.586, 10.044], [4.265, 0.552, 11.417], [6.371, 1.542, 8.39], [6.106, 6.777, 5.989], [10.061, 0.739, 11.85], [8.414, 3.063, 7.668], [5.112, 5.533, 5.586], [9.897, 9.667, 9.656], [1.471, 6.856, 6.047], [6.157, 8.672, 9.875], [0.845, 9.02, 12.435], [4.819, 0.511, 5.246], [5.938, 3.518, 10.506], [8.879, 8.308, 6.926], [3.679, 1.97, 11.946], [3.632, 4.993, 7.633], [3.628, 3.132, 5.6], [2.817, 4.747, 12.278], [0.792, 3.108, 11.301], [0.164, 10.349, 13.063], [2.172, 2.871, 17.655], [1.202, 9.896, 5.992], [1.726, 8.403, 5.513], [6.776, 4.837, 10.714], [1.096, 9.805, 7.597], [4.09, 7.516, 8.676], [7.354, 10.024, 5.514], [5.758, 10.602, 11.833], [2.513, 3.026, 9.221], [1.02, 2.828, 9.699], [10.402, 6.494, 5.78], [4.342, 9.877, 22.982], [9.599, 9.872, 22.994], [5.489, 1.124, 23.416], [3.506, 9.815, 19.13], [4.416, 4.631, 19.412], [0.563, 2.872, 21.597], [3.354, 1.476, 15.678], [5.815, 6.376, 21.597], [5.485, 4.627, 23.411], [1.96, 6.221, 17.558], [4.338, 6.374, 22.981], [8.345, 2.872, 21.411], [2.933, 6.284, 15.521], [1.68, 1.124, 21.879], [7.023, 4.715, 19.75], [0.878, 8.117, 17.61], [1.454, 0.632, 13.773], [8.38, 6.324, 19.35], [0.566, 9.874, 21.599], [8.34, 6.376, 21.41], [1.925, 1.253, 19.769], [1.906, 4.637, 19.715], [10.076, 7.61, 16.047], [1.675, 8.123, 21.875], [5.909, 4.749, 18.015], [3.363, 2.842, 19.35], [4.546, 8.042, 19.242], [3.049, 1.129, 23.355], [2.103, 10.432, 15.585], [0.242, 8.119, 23.409], [3.301, 6.395, 19.197], [5.485, 8.125, 23.412], [4.541, 6.415, 14.537], [7.162, 3.335, 17.424], [8.303, 1.125, 23.372], [5.752, 8.072, 17.289], [4.34, 2.874, 22.984], [7.063, 0.997, 19.589], [3.088, 6.371, 21.392], [7.589, 8.113, 19.879], [1.676, 4.622, 21.877], [3.094, 9.885, 21.394], [2.239, 8.367, 15.889], [5.82, 9.877, 21.602], [0.568, 1.016, 18.276], [4.589, 9.767, 17.316], [3.046, 4.626, 23.35], [9.597, 2.87, 22.994], [0.56, 6.371, 21.594], [10.15, 6.797, 18.549], [8.3, 8.125, 23.367], [6.93, 4.625, 21.893], [0.242, 4.621, 23.412], [4.618, 3.118, 17.287], [3.093, 2.872, 21.393], [6.712, 8.107, 15.572], [3.046, 8.126, 23.344], [9.923, 9.564, 17.982], [8.344, 9.932, 19.336], [9.659, 0.968, 19.624], [9.594, 6.37, 22.993], [1.983, 8.105, 19.531], [8.299, 4.624, 23.367], [8.349, 9.882, 21.411], [0.471, 4.783, 18.198], [0.246, 1.121, 23.414], [10.066, 4.948, 16.349], [6.935, 1.126, 21.896], [1.994, 10.047, 17.755], [5.819, 2.874, 21.603], [6.93, 8.125, 21.894], [7.12, 9.509, 17.785], [0.502, 0.914, 16.202], [7.892, 1.037, 16.242], [8.432, 2.843, 19.22], [1.85, 2.894, 13.171], [7.055, 6.422, 17.802], [2.888, 4.114, 15.388], [6.333, 8.083, 12.46], [10.196, 2.834, 17.842], [9.382, 2.619, 15.737], [3.864, 3.708, 10.572], [9.597, 4.676, 19.576], [9.526, 4.645, 12.28], [9.572, 10.033, 14.152], [4.408, 1.156, 19.182], [6.067, 1.073, 17.484], [1.164, 6.096, 14.583], [6.583, 6.652, 13.855], [2.744, 7.409, 11.772], [8.535, 9.405, 15.882], [4.482, 6.276, 17.315]]}, "notes_on_the_results": {"known_limit": "Where our DFT code holds a lanthanide's 4f shell in the core, it uses pslibrary's PAW files with an added f projector. That projector was set by agreement with VASP, so a repeat in VASP isn't wholly independent. "}, "run_times": ["melt and quench of 2 cells with the learned potential PET-MAD, 64 runs (164 atoms): 2,110 to 5,670 s each on 4 vCPUs (AMD EPYC, Intel Xeon).", "r²SCAN relaxation in VASP, 128 runs (164 atoms): 1,532 to 10,243 s each on 16 vCPUs (AMD EPYC, Intel Xeon).", "HSE06 single point in VASP, 4 runs (164 atoms): 1,679 to 2,540 s each on 16 vCPUs (AMD EPYC, Intel Xeon)."]}